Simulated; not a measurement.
{"formula": "ZnS", "space_group": "R3m", "property": "self-trapping of a carrier as a small polaron", "of": {"carrier": "electron"}, "method": {"name": "r²SCAN supercell at one k-point, searched from several distortions in PBEsol, with the carrier's self-interaction avoided by taking its energy from an orbital of the distorted, neutral cell and its forces from a run with a twentieth of it, and corrected for the cell's size", "program": "VASP 6.6.1, with our DFT code for the permittivities, and pydefect 0.10.1 for the correction", "known_error": "In 34 cases in oxides and halides, of which only three were free holes, it agreed with measurement on whether a carrier traps itself."}, "notes": ["Only a few of the crystal's bonds and sites were distorted, so a trap elsewhere isn't ruled out.", "The remaining notes are on the crystal's structure and ground state.", "The gap in r²SCAN is typically 20 to 30% too narrow, by our tests."], "caution": "Some of these results are doubtful; see the notes after them.", "structure": {"cell": {"a": 3.807, "c": 46.802}, "sites": [["Zn", "3a", 0, 0, 0], ["Zn", "3a", 0, 0, 0.1334], ["Zn", "3a", 0, 0, 0.2667], ["Zn", "3a", 0, 0, 0.4001], ["Zn", "3a", 0, 0, 0.5335], ["S", "3a", 0, 0, 0.0499], ["S", "3a", 0, 0, 0.1833], ["S", "3a", 0, 0, 0.3166], ["S", "3a", 0, 0, 0.45], ["S", "3a", 0, 0, 0.5834]], "relaxed_in": "r²SCAN", "starting_structure": "a measured one from the Crystallography Open Database"}, "values": {"trapping_energy_eV": 0.0}, "ground_state": {"method": "r²SCAN", "program": "our DFT code", "energy_above_hull_meV_per_atom": 0, "magnetic_order": "none"}, "notes_on_the_results": {"notes": ["The supercell has 70 atoms, and its images lie 10.1 Å apart. In that cell, at one k-point, VASP relaxed four starting distortions with PBEsol, in which none bound the electron, and then the likeliest that hadn't stayed localised with r²SCAN. In r²SCAN, at that k-point, the undistorted cell's lowest empty orbital is 56% on S and 44% on Zn, counting only what lies within spheres about the atoms, which would miss much of it if it is s-like.", "No self-trapped electron was found. Held on a single Zn (one with 4 S neighbours), it costs 1.17 eV more than a free electron at the conduction-band bottom, and is on the verge of spreading out. So the trapping energy is given as 0. A large polaron, wider than the cell, isn't ruled out.", "A starting distortion around a single atom was calculated for Zn, and for no other element. A lower state may have been missed, since the starting structures covered three of the five sites of Zn.", "Another form of this crystal is 2 meV per atom lower, so this one may be unstable to a distortion that this supercell can't hold."]}, "run_times": {"this_property": ["Our DFT code, r²SCAN single point (10 atoms, 64 k-points): 6 s on 4 vCPUs (Intel Xeon).", "Our DFT code, r²SCAN DFPT Γ-point phonons, permittivity and Born charges with their ground state (10 atoms, 100 k-points, 240-point k-mesh for the field's response in a reduced basis): 8.2 min on 16 vCPUs (Intel Xeon).", "pydefect, finite-size charge corrections, 4 runs: 3 to 4 s each on 4 vCPUs (AMD EPYC), summing to 14 s."]}}